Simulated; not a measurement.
{"property": "core-level binding energies and their shifts (XPS)", "surface": "α-cristobalite SiO₂(101) with 4.9 single silanols per nm²", "species": "What this step leaves on the surface.", "step": "Ligand swap with a co-reactant, on α-cristobalite SiO₂(101) with 4.9 single silanols per nm²: first WF₆ binds at O–H and loses F as HF; and in this step Si₂H₆ swaps H for the grafted group's F", "equation": "O–WF₅* + Si₂H₆ → O–WHF₄* + SiH₂(SiH₃)F", "notation": "A star marks what is bound to the surface. The atoms before a grafted atom count the surface's hydrogens that its ligands have taken, and it may be bonded to more. SiH₃ is silyl.", "molecules": ["WF₆, tungsten hexafluoride", "Si₂H₆, disilane"], "structure_from": "r²SCAN+rVV10 in our DFT code relaxed it, after a search with a learned potential. In that functional the step's energy is +0.46 eV, where a negative one is downhill. That doesn't show that the step occurs, and the product may have lower forms.", "series": ["Core levels after a step on α-cristobalite SiO₂(101) with 4.9 single silanols per nm²: first MF₆ binds at O–H and loses F as HF; and in this step Si₂H₆ swaps H for the grafted group's F, changing the central atom M", "Core levels after a step on α-cristobalite SiO₂(101) with 4.9 single silanols per nm²: first WF₆ binds at O–H and loses F as HF; and in this step a molecule swaps H for the grafted group's F, changing the molecule"], "slab": "The slab was cut from the bulk crystal, with two sheets of tetrahedra. Its lowest layers are held at the bulk's places, and their cut bonds are capped with H. Its top was annealed with the learned potential PET-MAD-S 1.6, and r²SCAN+rVV10 then chose among several forms. Here its cell has 64 O, 32 Si, 16 H, W and 4 F in all, on 1.63 nm², which makes 0.61 of the added species per nm².", "definition": "A binding energy is the energy that takes one electron out of that atom's core shell, with the other electrons relaxed and the nuclei held, as in the main line of an X-ray photoelectron spectrum (XPS). It counts from the clean face's vacuum level, with the substrate's own lines held where they are on the clean face, as spectra are aligned in practice. A measured spectrum counts from the sample's Fermi level, and so lies several eV lower, so it's the distances between the lines here, the substrate's included, that compare with one. A shift is this line less the other, so that a positive one is a higher binding energy. Its initial-state part is the change in the depth of the shell's Kohn–Sham level without a hole, and its final-state part is the rest, which is negative where the hole is better screened. Satellites, multiplets and vibrations are left out.", "method": "Plane-wave PAW DFT in VASP 6.6.1, in r²SCAN, HSE06 and PBEsol, all on that one structure, with a cutoff of 450 eV, real-space projectors, Gaussian smearing of 0.05 eV, the Γ point, and the Coulomb kernel cut off across the vacuum. The PAW files are O, Si_GW, H, W_sv_GW and F. Each energy is the difference of two self-consistent total energies, with and without the hole (ΔSCF). The hole is spherical and has no spin, and the rest of the core is frozen. The runs have no spin. The electron leaves the slab. Our own classical correction turns the thin slab, with a hole in every cell, into a thick solid with one hole. It treats the hole as a charge in a layered dielectric (after Komsa and Pasquarello, Phys. Rev. Lett. 110, 095505, 2013), whose permittivity is the slab's own answer to a field in r²SCAN. With a hole the bands' fillings are held, with few or no empty bands, so VASP's warnings of too few bands and of their order are expected. The energy is minimised until a step gains under 3 meV, or for at most 16 steps (twice, if those still gain over 30), in PBEsol from the ground state's orbitals, and then in each other functional from the last one's. That aims at the state which grows out of the ground state, though where the hole pulls an empty level down, electrons can drift into it. Charges are Bader's, from critic2, and count the hole's own. They're only a rough guide to a shift, since a hole makes its atom's basin swell, and the border between two atoms of one element moves easily. So a species' gain of Bader electrons overstates what the hole draws from the slab, most of all where its atom is bonded to the surface. A bond here is a distance within about 0.4 Å of the sum of two covalent radii.", "scale": "The calculation gives only differences, so each functional is made to match one measured line of each element, which no shift depends on: W 4f7/2 at 31.4 eV from the Fermi level in tungsten (as given by the X-Ray Data Booklet), with HSE06 made to match r²SCAN on a smaller cell of it; F 1s at 694.31 eV in HF gas (as given by Beach, 1985); O 1s at 539.9 eV in H2O gas (as given by Ozaki et al., 2016); Si 2p3/2 at 107.1 eV in SiH4 gas (our estimate from the 107.3 eV that Ozaki et al., 2016 give for Si 2p, which we take for the doublet's centre).", "known_errors": "Our lab check was on OH, water and small molecules on oxides, half of them on TiO₂. r²SCAN missed 14 measured shifts between two lines of one element in one sample by 0.30 eV on average, or 11% of their mean size (HSE06 by 0.31 eV and PBEsol by 0.29 eV), and by 1.1 at most, and had the right sign in 14 of the 14 of 0.2 eV or more. It missed 4 distances between lines of unlike elements by 0.34 eV on average, or 0.16% (HSE06 by 0.26 eV and PBEsol by 0.53 eV), and by 0.5 at most. That met our own marks. It had no case like this one, with such a species on this sort of substrate, so these values' errors may be larger. A transition metal's own line in a compound is less sure: r²SCAN missed 6 measured shifts of Ti, Cr, Fe and Co between gases by 0.45 eV on average, or 18% (HSE06 by 0.30 eV). The scale of W is set in a metallic crystal, and carries over to other materials less well. On such scales r²SCAN's binding energies of gases were off from measurements by -0.1 to +0.1 eV for Sn, -1.2 to -0.3 eV for Ti, -1.1 to -0.3 eV for Cr, +0.3 to +0.4 eV for Fe and +0.2 to +0.9 eV for Co (at most 0.3%), and no other element was tested. A distance between such a line and another element's has that error too, and shifts between like compounds should be surer. On the molecules by which we chose the PAW files, r²SCAN's shifts differed on average from those of all-electron PySCF, whose whole core relaxes, by 0.07 eV for W (1%; 4 molecules; 0.03 eV in the final-state part alone), 0.03 eV for F (3%; 8 molecules; 0.01 eV in the final-state part alone), 0.03 eV for O (2%; 8 molecules; 0.05 eV in the final-state part alone) and 0.18 eV for Si (7%; 6 molecules; 0.11 eV in the final-state part alone). In tests on a few insulators and semiconductors, a line moved by 0.03 eV on average and 0.16 at most with the holes twice as far apart, at the same coverage (21 holes, in PBEsol); by 0.03 eV on average and 0.10 at most with a thicker slab (9 holes, in PBEsol); by 0.01 eV on average and 0.08 at most with a finer k-mesh (15 holes, in PBEsol); by 0.03 eV on average and 0.13 at most with a cutoff of 600 eV and exact projectors (9 holes, in r²SCAN). Between our thin slabs of one compound, the distance of the substrate's own lines from each other varies by up to about 0.4 eV (0.7 in SrTiO₃). No shift of a surface species from a free molecule was checked against measurements, and such a one also has the error of the face's vacuum level. The lines are for this coverage, and include the field of the species in the other cells. In three PBEsol tests outside metals, a quarter of the coverage moved a line by 0.14 to 0.37 eV, or 14 to 27% of the species' change to the vacuum level. A line also depends on its structure: bonds 0.02 Å shorter moved one molecule's Hf 4f by 0.22 eV.", "substrate": {"about": "Its own lines are of a hole on one atom near the clean slab's middle, which is only 4 Å under its outermost atoms, moved by their initial-state shifts to the mean of that element's atoms there.", "binding_energy_eV": {"Si 2p3/2": {"r²SCAN": 108.64, "HSE06": 108.69, "PBEsol": 108.4}, "O 1s": {"r²SCAN": 537.97, "HSE06": 537.95, "PBEsol": 537.94}}, "electronic_permittivity_in_the_slab's_middle_in_r²SCAN": 2.2, "change_of_the_vacuum_level_from_the_clean_face's_in_r²SCAN_eV": 0.36}, "lines": [{"line": "W 4f7/2", "atom": "W1", "which_is": "W in F4HW, bonded to H and 4 F, and to 2 O of the surface", "atoms_like_it_with_itself": 1, "bond_lengths_ang": {"H": [1.68], "F": [1.85, 1.86, 1.89, 1.9], "surface O": [1.85, 2.55]}, "height_over_the_clean_face's_outermost_heavy_atom_ang": 1.3, "doubt": "Its energy was slow to settle, probably as electrons drifted into a level that the hole pulls down. So every functional's value may include some or all of that transfer, and a measured line may be split, or lie higher. The functionals differ by over 1 eV, which is far more than usual.", "binding_energy_eV": {"r²SCAN": 42.69, "HSE06": 43.14, "PBEsol": 42.1}, "shifts": [{"from": "free WF6's W bonded to 6 F", "eV": {"r²SCAN": -3.18, "HSE06": -3.3, "PBEsol": -3.08}, "initial-state_part_in_r²SCAN_eV": -1.83, "final-state_part_in_r²SCAN_eV": -1.35}], "in_r²SCAN": {"bader_charge_without_and_with_the_hole_e": [3.06, 2.85], "species'_gain_of_bader_electrons_with_the_hole": 0.44, "correction_for_the_hole's_images_already_included_eV": 2.15}}, {"line": "F 1s", "atom": "F2", "which_is": "F in F4HW, bonded to W", "atoms_like_it_with_itself": 4, "bond_lengths_ang": {"W": [1.9]}, "hydrogen_bonds": ["accepted from O, 2.07 Å from the H"], "height_over_the_clean_face's_outermost_heavy_atom_ang": 1.8, "doubt": "Its energy was slow to settle, probably as electrons drifted into a level that the hole pulls down. So every functional's value may include some or all of that transfer, and a measured line may be split, or lie higher. ", "binding_energy_eV": {"r²SCAN": 690.98, "HSE06": 691.02, "PBEsol": 690.95}, "shifts": [{"from": "free WF6's F bonded to W", "eV": {"r²SCAN": -2.41, "HSE06": -2.44, "PBEsol": -2.39}, "initial-state_part_in_r²SCAN_eV": -1.51, "final-state_part_in_r²SCAN_eV": -0.9}], "in_r²SCAN": {"bader_charge_without_and_with_the_hole_e": [-0.62, 0.03], "species'_gain_of_bader_electrons_with_the_hole": 0.21, "range_of_the_like_atoms'_initial-state_shifts_from_this_one_eV": [-0.14, 0.27], "correction_for_the_hole's_images_already_included_eV": 2.19}}, {"line": "O 1s", "atom": "O3", "which_is": "surface O bonded to H and Si, and to W of the species", "atoms_like_it_with_itself": 1, "bond_lengths_ang": {"H": [0.98], "Si": [1.66], "species W": [2.55]}, "hydrogen_bonds": ["donated to O, 2.05 Å from the H"], "height_over_the_clean_face's_outermost_heavy_atom_ang": -0.3, "binding_energy_eV": {"r²SCAN": 538.72, "HSE06": 538.73, "PBEsol": 538.61}, "shifts": [{"from": "the substrate's own line", "eV": {"r²SCAN": 0.75, "HSE06": 0.78, "PBEsol": 0.67}, "initial-state_part_in_r²SCAN_eV": 0.65, "final-state_part_in_r²SCAN_eV": 0.1}], "in_r²SCAN": {"bader_charge_without_and_with_the_hole_e": [-1.48, null], "correction_for_the_hole's_images_already_included_eV": 2.02}}, {"line": "O 1s", "atom": "O4", "which_is": "surface O bonded to Si, and to W of the species", "atoms_like_it_with_itself": 1, "bond_lengths_ang": {"Si": [1.64], "species W": [1.85]}, "height_over_the_clean_face's_outermost_heavy_atom_ang": -0.1, "binding_energy_eV": {"r²SCAN": 538.11, "HSE06": 538.15, "PBEsol": 538.09}, "shifts": [{"from": "the substrate's own line", "eV": {"r²SCAN": 0.14, "HSE06": 0.19, "PBEsol": 0.15}, "initial-state_part_in_r²SCAN_eV": 0.86, "final-state_part_in_r²SCAN_eV": -0.72}], "in_r²SCAN": {"bader_charge_without_and_with_the_hole_e": [-1.31, -0.79], "correction_for_the_hole's_images_already_included_eV": 2.09}}], "agreement_of_the_functionals": {"shifts_whose_sign_they_agree_on": 4, "shifts_whose_sign_they_disagree_on": 0, "their_mean_span": "0.11 eV, or 7% of the shifts' mean size"}, "clean_face's_top_atoms'_binding_energies_in_r²SCAN_eV": ["O bonded to H and Si, 0.3 Å deep: 538.52", "O bonded to 2 Si, 1.3 Å deep: 538.13", "O bonded to 2 Si, 1.9 Å deep: 538.04", "O bonded to 2 Si, 2.9 Å deep: 537.98"], "structure": {"about": "In Å, with z along the outward normal. The atoms with lines are numbered, and the rest of the species and the slab's nearest atoms follow.", "cell_ang": [[12.857, 0.0, 0.0], [-2.052, 12.692, 0.0], [0.0, 0.0, 21.0]], "atoms": ["W1 0.00 0.00 0.00", "F2 -1.46 1.06 0.59", "O3 0.74 -1.88 -1.54", "O4 0.27 1.26 -1.33", "F 0.00 -1.45 1.15", "F 1.86 -0.16 0.03", "F -1.52 -0.87 -0.74", "H 0.43 0.82 1.40", "H 1.69 -1.93 -1.32", "Si 0.44 2.13 -2.71", "Si 0.36 -2.60 -2.99", "H -2.89 0.80 -0.89", "O 0.66 1.06 -3.89", "O 0.84 -1.57 -4.16", "O -0.93 2.93 -2.99", "O 1.17 -3.98 -3.12", "O 1.67 3.16 -2.58", "O -1.20 -2.94 -3.13", "O -2.58 -0.79 -3.24", "O -3.28 1.28 -1.63", "O 3.75 -1.86 -1.32", "O 2.81 -0.17 -3.02", "Si 1.67 -0.18 -4.16", "Si -3.45 0.55 -3.07", "Si -2.67 -2.37 -3.51", "H 4.13 -2.73 -1.19"]}, "run_times": ["the ground state of a slab in VASP, in PBEsol and then r²SCAN and then HSE06, with its answer to a field (117 atoms): 1,230 s on 16 vCPUs (Intel Xeon).", "a core hole of a slab in VASP, in PBEsol and then r²SCAN and then HSE06, 4 runs (117 atoms): 897 to 1,055 s each on 16 vCPUs (AMD EPYC)."]}